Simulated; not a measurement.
{"formula": "Y12InGa6", "space_group": "Im-3", "property": "optical response and colour of a metal", "method": {"name": "r²SCAN", "program": "dft", "known_error": "In our tests on 21 metals, its reflectance near 633 nm missed the measured one by 4 percentage points in the median, but by 19 to 28 in copper, TiN and AuAl₂, and in an earlier test by 38 in VN."}, "notes": ["The spectrum is that of independent particles, without local fields or spin–orbit coupling. The free electrons' damping isn't calculated, but taken as 0.1 eV. The transitions between bands are smeared by 0.1 eV, and their lifetimes, which would smooth peaks and dips, are left out.", "A reflectance is a flat surface's at normal incidence, and the colour is that of its mirror reflection in daylight. They and ε are means over polarisations. The film is free-standing and has that mean ε, and the sunlight is AM1.5G. The sphere is far smaller than the wavelength, and a value for a range is a mean over photon energy. The dip is the lowest clear local minimum from 390 to 750 nm, and its place is only rough.", "The lowest plasmon is taken as the first energy at which ε₁ rises through zero with an ε₂ under 2, or under 5 if that zero is sharp. The strongest peak of energy loss can lie far higher. Over 8 eV ε₁ often grazes zero, so the plasmon can be many eV wide, and another zero could have counted. Its energy hasn't been tested against measurement."], "values": {"unscreened_plasma_energy_of_free_electrons_eV": 0.91, "lowest_plasmon_eV": 12.98, "interband_onset_eV": null, "reflectance_percent": {"450 nm": 56, "550 nm": 56, "633 nm": 57, "650 nm": 56}, "permittivity_at_633_nm": {"ε1": -1.0, "ε2": 24}, "dip_in_reflectance": {"wavelength_nm": 720, "reflectance_percent": 53}, "interband_ε2": {"0.5 eV": 42, "0.75 eV": 35, "1 eV": 33, "1.25 eV": 32, "1.5 eV": 26, "2 eV": 23, "3 eV": 8.0, "5 eV": 6.7}, "plasmonic_quality_−ε1/ε2_at_633_nm": 0.04, "colour_CIELAB": {"L*": 80, "a*": 2, "b*": 1, "C*": 2}, "sunlight_absorbed_by_an_opaque_piece_percent": 44, "daylight_through_a_10_nm_film_percent": 25, "absorption_of_a_small_sphere_in_water_um2_per_um3": {"400 to 700 nm": 20, "700 to 1350 nm": 4.8}, "mean_interband_ε2_from_800_to_2500_nm": 34}, "structure": {"cell": {"a": 10.112}, "sites": [["Y", "24g", 0, 0.1896, 0.2966], ["In", "2a", 0, 0, 0], ["Ga", "12e", 0.1207, 0, 0.5]], "relaxed_in": "r²SCAN", "starting_structure": "a calculated one from the Alexandria database"}, "ground_state": {"method": "r²SCAN", "program": "dft", "energy_above_hull_meV_per_atom": 107, "magnetic_order": "none"}, "notes_on_the_results": {"notes": ["The mean ε₁ first rises through zero at 4.15 eV, but with an ε₂ of 5.7 that is too damped to count as a plasmon. The lowest zero that is sharp, or has little loss, is the plasmon at 12.98 eV.", "Up to 8 eV, the mean ε₂ of the transitions between bands has a local peak of 7.9 at 5.8 eV. It is already over 1 at 0.3 eV, the lowest energy that is looked at, so no onset is given. A clear window, in which it stays under 1 just above the plasmon, is looked for only where the plasmon lies under 5 eV.", "The absorption of a small sphere of it in water has no strong, clear peak between 0.5 and 5 eV, but rises to 57 μm² per μm³ by 5 eV. The sphere's plasmon needs ε₁ near −3.5 and a small ε₂."]}, "run_times": {"this_property": ["r²SCAN single point with independent-particle optics (19 atoms, 5×5×5 k-mesh, 313 bands, k·p interpolation between the k-points): 4.1 min on 4 vCPUs (Intel Xeon)."]}}